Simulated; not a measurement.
{"series": "A free film of β (C2/m) Ga2O3 with (100) faces, 6 layers of cations thick, in a 2×1 cell, at its crystal's own lattice, with both faces ended alike", "what_changes": "the ending", "about": "These values are gathered from the members' own records, and the series may have further members that aren't given here. A pair of members is compared in the methods that have both. The methods disagree on it if two put it in opposite orders, each by more than any stated margin, and it's otherwise too close to tell if one is within that margin. Signs are counted likewise. A percentage is null where the mean size is within the margin. Agreement between methods doesn't show that they're right.", "quantities": [{"quantity": "the film's gap, in eV", "methods_and_checks": [{"for": ["bare"], "about": "Single points, in VASP unless another code is named, on r²SCAN+rVV10 structures that the learned potential PET-MAD searched, at 0 K with static nuclei. One-shot HSE06 is HSE06's energy and levels on r²SCAN+rVV10's orbitals, without self-consistency. The crystals' ionisation energies in HSE06, one-shot or self-consistent, against 9 from photoemission on oxides and GaN: 7% off on average (our mark is 10%), and 3 are too large in size; the changes between them are 71% off (mark 50%), and 24 of 27 go the right way. This missed our marks. A search with twice the effort, from another seed, found a lower form, by over 0.02 J/m², in 0 of 40 bare films that keep their phase. The largest gain was 0.00 J/m², or 0% of their mean surface energy. The records give the forms so found, but a film with no such start may have missed as much. One-shot gaps are wider than self-consistent ones by 10% in TiO2, 32% in CeO2, and within 5% of them in our other compounds that had both."}, {"for": ["1 × (H2O taken up) on each face", "2 × (H2O taken up) on each face", "4 × (H2O taken up) on each face", "5 × (H2O taken up) on each face", "2 × (HF taken up) on each face", "4 × (HF taken up) on each face", "2 × (HCl taken up) on each face", "1 × (NH3 taken up) on each face", "2 × (NH3 taken up) on each face", "2 × (O replaced by NH) on each face"], "about": "Single points, in VASP unless another code is named, on r²SCAN+rVV10 structures that the learned potential PET-MAD searched, at 0 K with static nuclei. One-shot HSE06 is HSE06's energy and levels on r²SCAN+rVV10's orbitals, without self-consistency. The crystals' ionisation energies in HSE06, one-shot or self-consistent, against 9 from photoemission on oxides and GaN: 7% off on average (our mark is 10%), and 3 are too large in size; the changes between them are 71% off (mark 50%), and 24 of 27 go the right way. This missed our marks. A search with twice the effort, from another seed, found a lower form, by over 0.02 J/m², in 3 of 34 films with an ending or moved ions that keep their phase. The largest gain was 0.09 J/m², or 8% of their mean surface energy. The records give the forms so found, but a film with no such start may have missed as much. With hydrogen on the faces, the levels depend on which of several nearly tied arrangements is lowest. In 33 of our first 94 watered films with several forms, those within 0.1 eV of each other differed by over 0.5 eV in the vacuum's step, and by up to 1.9 eV, or 30% of an ionisation energy. One-shot gaps are wider than self-consistent ones by 10% in TiO2, 32% in CeO2, and within 5% of them in our other compounds that had both."}, {"for": ["1 × (O replaced by 2 F) on each face", "2 × (O replaced by 2 F) on each face", "1 × (O replaced by 2 Cl) on each face", "1 × (3 O replaced by 2 N) on each face", "1 × (O added as a peroxide) on each face"], "about": "Single points, in VASP unless another code is named, on r²SCAN+rVV10 structures that the learned potential PET-MAD searched, at 0 K with static nuclei. One-shot HSE06 is HSE06's energy and levels on r²SCAN+rVV10's orbitals, without self-consistency. The crystals' ionisation energies in HSE06, one-shot or self-consistent, against 9 from photoemission on oxides and GaN: 7% off on average (our mark is 10%), and 3 are too large in size; the changes between them are 71% off (mark 50%), and 24 of 27 go the right way. This missed our marks. A search with twice the effort, from another seed, found a lower form, by over 0.02 J/m², in 3 of 34 films with an ending or moved ions that keep their phase. The largest gain was 0.09 J/m², or 8% of their mean surface energy. The records give the forms so found, but a film with no such start may have missed as much. One-shot gaps are wider than self-consistent ones by 10% in TiO2, 32% in CeO2, and within 5% of them in our other compounds that had both."}], "members": [{"member": "bare", "r²SCAN+rVV10": 2.9, "one-shot HSE06": 4.05}, {"member": "1 × (H2O taken up) on each face", "r²SCAN+rVV10": 2.97, "one-shot HSE06": 4.13}, {"member": "2 × (H2O taken up) on each face", "note": "The bare film that its change counts from lies on another cut of the crystal, so that change includes rearranging the film from one cut to the other.", "r²SCAN+rVV10": 3.23, "one-shot HSE06": 4.39}, {"member": "4 × (H2O taken up) on each face", "note": "The bare film that its change counts from lies on another cut of the crystal, so that change includes rearranging the film from one cut to the other. Some of its molecules are on no cation, and its levels depend on how those are turned, so they aren't compared."}, {"member": "5 × (H2O taken up) on each face", "note": "The bare film that its change counts from lies on another cut of the crystal, so that change includes rearranging the film from one cut to the other. Some of its molecules are on no cation, and its levels depend on how those are turned, so they aren't compared."}, {"member": "2 × (HF taken up) on each face", "note": "The bare film that its change counts from lies on another cut of the crystal, so that change includes rearranging the film from one cut to the other.", "r²SCAN+rVV10": 3.22, "one-shot HSE06": 4.39}, {"member": "4 × (HF taken up) on each face", "note": "The bare film that its change counts from lies on another cut of the crystal, so that change includes rearranging the film from one cut to the other. Some of its molecules are on no cation, and its levels depend on how those are turned, so they aren't compared."}, {"member": "2 × (HCl taken up) on each face", "note": "The bare film that its change counts from lies on another cut of the crystal, so that change includes rearranging the film from one cut to the other.", "r²SCAN+rVV10": 1.36, "one-shot HSE06": 2.34}, {"member": "1 × (NH3 taken up) on each face", "r²SCAN+rVV10": 2.92, "one-shot HSE06": 4.07}, {"member": "2 × (NH3 taken up) on each face", "note": "The bare film that its change counts from lies on another cut of the crystal, so that change includes rearranging the film from one cut to the other.", "r²SCAN+rVV10": 3.23, "one-shot HSE06": 4.4}, {"member": "1 × (O replaced by 2 F) on each face", "r²SCAN+rVV10": 2.92, "one-shot HSE06": 4.25}, {"member": "2 × (O replaced by 2 F) on each face", "note": "The bare film that its change counts from lies on another cut of the crystal, so that change includes rearranging the film from one cut to the other.", "r²SCAN+rVV10": 2.74, "one-shot HSE06": 3.98}, {"member": "1 × (O replaced by 2 Cl) on each face", "r²SCAN+rVV10": 2.31, "one-shot HSE06": 3.33}, {"member": "2 × (O replaced by NH) on each face", "r²SCAN+rVV10": 2.62, "one-shot HSE06": 3.6}, {"member": "1 × (3 O replaced by 2 N) on each face", "r²SCAN+rVV10": 1.64, "one-shot HSE06": 2.64}, {"member": "1 × (O added as a peroxide) on each face", "r²SCAN+rVV10": 2.14, "one-shot HSE06": 3.4}], "agreement": {"margin": 0.05, "one-shot HSE06 against r²SCAN+rVV10": {"on_each_member's_sign": {"agree": 13, "disagree": 0}, "on_each_pair's_order": {"agree": 69, "disagree": 1, "too_close_to_tell": 8}, "mean_difference": 1.14, "mean_absolute_difference_as_percent_of_the_mean_size": 43.2, "mean_absolute_difference_in_changes_between_members_as_percent_of_their_mean_size": 18.9}}}, {"quantity": "the crystal's ionisation energy through the film's faces, as their mean, in eV", "methods_and_checks": [{"for": ["bare"], "about": "Single points, in VASP unless another code is named, on r²SCAN+rVV10 structures that the learned potential PET-MAD searched, at 0 K with static nuclei. One-shot HSE06 is HSE06's energy and levels on r²SCAN+rVV10's orbitals, without self-consistency. The crystals' ionisation energies in HSE06, one-shot or self-consistent, against 9 from photoemission on oxides and GaN: 7% off on average (our mark is 10%), and 3 are too large in size; the changes between them are 71% off (mark 50%), and 24 of 27 go the right way. This missed our marks. A search with twice the effort, from another seed, found a lower form, by over 0.02 J/m², in 0 of 40 bare films that keep their phase. The largest gain was 0.00 J/m², or 0% of their mean surface energy. The records give the forms so found, but a film with no such start may have missed as much. One-shot gaps are wider than self-consistent ones by 10% in TiO2, 32% in CeO2, and within 5% of them in our other compounds that had both."}, {"for": ["1 × (H2O taken up) on each face", "2 × (H2O taken up) on each face", "4 × (H2O taken up) on each face", "5 × (H2O taken up) on each face", "2 × (HF taken up) on each face", "4 × (HF taken up) on each face", "2 × (HCl taken up) on each face", "1 × (NH3 taken up) on each face", "2 × (NH3 taken up) on each face", "2 × (O replaced by NH) on each face"], "about": "Single points, in VASP unless another code is named, on r²SCAN+rVV10 structures that the learned potential PET-MAD searched, at 0 K with static nuclei. One-shot HSE06 is HSE06's energy and levels on r²SCAN+rVV10's orbitals, without self-consistency. The crystals' ionisation energies in HSE06, one-shot or self-consistent, against 9 from photoemission on oxides and GaN: 7% off on average (our mark is 10%), and 3 are too large in size; the changes between them are 71% off (mark 50%), and 24 of 27 go the right way. This missed our marks. A search with twice the effort, from another seed, found a lower form, by over 0.02 J/m², in 3 of 34 films with an ending or moved ions that keep their phase. The largest gain was 0.09 J/m², or 8% of their mean surface energy. The records give the forms so found, but a film with no such start may have missed as much. With hydrogen on the faces, the levels depend on which of several nearly tied arrangements is lowest. In 33 of our first 94 watered films with several forms, those within 0.1 eV of each other differed by over 0.5 eV in the vacuum's step, and by up to 1.9 eV, or 30% of an ionisation energy. One-shot gaps are wider than self-consistent ones by 10% in TiO2, 32% in CeO2, and within 5% of them in our other compounds that had both."}, {"for": ["1 × (O replaced by 2 F) on each face", "2 × (O replaced by 2 F) on each face", "1 × (O replaced by 2 Cl) on each face", "1 × (3 O replaced by 2 N) on each face", "1 × (O added as a peroxide) on each face"], "about": "Single points, in VASP unless another code is named, on r²SCAN+rVV10 structures that the learned potential PET-MAD searched, at 0 K with static nuclei. One-shot HSE06 is HSE06's energy and levels on r²SCAN+rVV10's orbitals, without self-consistency. The crystals' ionisation energies in HSE06, one-shot or self-consistent, against 9 from photoemission on oxides and GaN: 7% off on average (our mark is 10%), and 3 are too large in size; the changes between them are 71% off (mark 50%), and 24 of 27 go the right way. This missed our marks. A search with twice the effort, from another seed, found a lower form, by over 0.02 J/m², in 3 of 34 films with an ending or moved ions that keep their phase. The largest gain was 0.09 J/m², or 8% of their mean surface energy. The records give the forms so found, but a film with no such start may have missed as much. One-shot gaps are wider than self-consistent ones by 10% in TiO2, 32% in CeO2, and within 5% of them in our other compounds that had both."}], "members": [{"member": "bare", "r²SCAN+rVV10": 7.33, "one-shot HSE06": 8.17}, {"member": "1 × (H2O taken up) on each face", "r²SCAN+rVV10": 6.55, "one-shot HSE06": 7.4}, {"member": "2 × (H2O taken up) on each face", "note": "The bare film that its change counts from lies on another cut of the crystal, so that change includes rearranging the film from one cut to the other.", "r²SCAN+rVV10": 7.28, "one-shot HSE06": 8.13}, {"member": "4 × (H2O taken up) on each face", "note": "The bare film that its change counts from lies on another cut of the crystal, so that change includes rearranging the film from one cut to the other. Some of its molecules are on no cation, and its levels depend on how those are turned, so they aren't compared."}, {"member": "5 × (H2O taken up) on each face", "note": "The bare film that its change counts from lies on another cut of the crystal, so that change includes rearranging the film from one cut to the other. Some of its molecules are on no cation, and its levels depend on how those are turned, so they aren't compared."}, {"member": "2 × (HF taken up) on each face", "note": "The bare film that its change counts from lies on another cut of the crystal, so that change includes rearranging the film from one cut to the other.", "r²SCAN+rVV10": 8.33, "one-shot HSE06": 9.17}, {"member": "4 × (HF taken up) on each face", "note": "The bare film that its change counts from lies on another cut of the crystal, so that change includes rearranging the film from one cut to the other. Some of its molecules are on no cation, and its levels depend on how those are turned, so they aren't compared."}, {"member": "2 × (HCl taken up) on each face", "note": "The bare film that its change counts from lies on another cut of the crystal, so that change includes rearranging the film from one cut to the other.", "r²SCAN+rVV10": 8.12, "one-shot HSE06": 8.96}, {"member": "1 × (NH3 taken up) on each face", "r²SCAN+rVV10": 4.69, "one-shot HSE06": 5.54}, {"member": "2 × (NH3 taken up) on each face", "note": "The bare film that its change counts from lies on another cut of the crystal, so that change includes rearranging the film from one cut to the other.", "r²SCAN+rVV10": 5.82, "one-shot HSE06": 6.67}, {"member": "1 × (O replaced by 2 F) on each face", "r²SCAN+rVV10": 9.56, "one-shot HSE06": 10.41}, {"member": "2 × (O replaced by 2 F) on each face", "note": "The bare film that its change counts from lies on another cut of the crystal, so that change includes rearranging the film from one cut to the other.", "r²SCAN+rVV10": 8.36, "one-shot HSE06": 9.2}, {"member": "1 × (O replaced by 2 Cl) on each face", "r²SCAN+rVV10": 9.2, "one-shot HSE06": 10.04}, {"member": "2 × (O replaced by NH) on each face", "r²SCAN+rVV10": 5.83, "one-shot HSE06": 6.67}, {"member": "1 × (3 O replaced by 2 N) on each face", "r²SCAN+rVV10": 8.08, "one-shot HSE06": 8.93}, {"member": "1 × (O added as a peroxide) on each face", "r²SCAN+rVV10": 7.95, "one-shot HSE06": 8.8}], "agreement": {"margin": 0.05, "one-shot HSE06 against r²SCAN+rVV10": {"on_each_member's_sign": {"agree": 13, "disagree": 0}, "on_each_pair's_order": {"agree": 74, "disagree": 0, "too_close_to_tell": 4}, "mean_difference": 0.845, "mean_absolute_difference_as_percent_of_the_mean_size": 11.3, "mean_absolute_difference_in_changes_between_members_as_percent_of_their_mean_size": 0.3}}}, {"quantity": "the mean surface stress, in N/m", "methods_and_checks": [{"for": ["bare"], "about": "Single points, in VASP unless another code is named, on r²SCAN+rVV10 structures that the learned potential PET-MAD searched, at 0 K with static nuclei. One-shot HSE06 is HSE06's energy and levels on r²SCAN+rVV10's orbitals, without self-consistency. It hasn't been checked against measurements. A search with twice the effort, from another seed, found a lower form, by over 0.02 J/m², in 0 of 40 bare films that keep their phase. The largest gain was 0.00 J/m², or 0% of their mean surface energy. The records give the forms so found, but a film with no such start may have missed as much."}, {"for": ["1 × (H2O taken up) on each face", "2 × (H2O taken up) on each face", "4 × (H2O taken up) on each face", "5 × (H2O taken up) on each face", "2 × (HF taken up) on each face", "4 × (HF taken up) on each face", "2 × (HCl taken up) on each face", "1 × (NH3 taken up) on each face", "2 × (NH3 taken up) on each face", "1 × (O replaced by 2 F) on each face", "2 × (O replaced by 2 F) on each face", "1 × (O replaced by 2 Cl) on each face", "2 × (O replaced by NH) on each face", "1 × (3 O replaced by 2 N) on each face", "1 × (O added as a peroxide) on each face"], "about": "Single points, in VASP unless another code is named, on r²SCAN+rVV10 structures that the learned potential PET-MAD searched, at 0 K with static nuclei. One-shot HSE06 is HSE06's energy and levels on r²SCAN+rVV10's orbitals, without self-consistency. It hasn't been checked against measurements. A search with twice the effort, from another seed, found a lower form, by over 0.02 J/m², in 3 of 34 films with an ending or moved ions that keep their phase. The largest gain was 0.09 J/m², or 8% of their mean surface energy. The records give the forms so found, but a film with no such start may have missed as much."}], "members": [{"member": "bare", "r²SCAN+rVV10": 2.42}, {"member": "1 × (H2O taken up) on each face", "r²SCAN+rVV10": 2.02}, {"member": "2 × (H2O taken up) on each face", "note": "The bare film that its change counts from lies on another cut of the crystal, so that change includes rearranging the film from one cut to the other.", "r²SCAN+rVV10": 0.07}, {"member": "4 × (H2O taken up) on each face", "note": "The bare film that its change counts from lies on another cut of the crystal, so that change includes rearranging the film from one cut to the other. Some of its molecules are on no cation, and its levels depend on how those are turned, so they aren't compared.", "r²SCAN+rVV10": 0.26}, {"member": "5 × (H2O taken up) on each face", "note": "The bare film that its change counts from lies on another cut of the crystal, so that change includes rearranging the film from one cut to the other. Some of its molecules are on no cation, and its levels depend on how those are turned, so they aren't compared.", "r²SCAN+rVV10": 0.11}, {"member": "2 × (HF taken up) on each face", "note": "The bare film that its change counts from lies on another cut of the crystal, so that change includes rearranging the film from one cut to the other.", "r²SCAN+rVV10": 0.07}, {"member": "4 × (HF taken up) on each face", "note": "The bare film that its change counts from lies on another cut of the crystal, so that change includes rearranging the film from one cut to the other. Some of its molecules are on no cation, and its levels depend on how those are turned, so they aren't compared.", "r²SCAN+rVV10": 1.11}, {"member": "2 × (HCl taken up) on each face", "note": "The bare film that its change counts from lies on another cut of the crystal, so that change includes rearranging the film from one cut to the other.", "r²SCAN+rVV10": -2.35}, {"member": "1 × (NH3 taken up) on each face", "r²SCAN+rVV10": 1.89}, {"member": "2 × (NH3 taken up) on each face", "note": "The bare film that its change counts from lies on another cut of the crystal, so that change includes rearranging the film from one cut to the other.", "r²SCAN+rVV10": -0.6}, {"member": "1 × (O replaced by 2 F) on each face", "r²SCAN+rVV10": 0.01}, {"member": "2 × (O replaced by 2 F) on each face", "note": "The bare film that its change counts from lies on another cut of the crystal, so that change includes rearranging the film from one cut to the other.", "r²SCAN+rVV10": 1.58}, {"member": "1 × (O replaced by 2 Cl) on each face", "r²SCAN+rVV10": -0.91}, {"member": "2 × (O replaced by NH) on each face", "r²SCAN+rVV10": 1.26}, {"member": "1 × (3 O replaced by 2 N) on each face", "r²SCAN+rVV10": -0.93}, {"member": "1 × (O added as a peroxide) on each face", "r²SCAN+rVV10": -0.66}]}, {"quantity": "the mean surface energy of its two faces, against free H2O at 0 K, in J/m²", "methods_and_checks": ["Single points, in VASP unless another code is named, on r²SCAN+rVV10 structures that the learned potential PET-MAD searched, at 0 K with static nuclei. One-shot HSE06 is HSE06's energy and levels on r²SCAN+rVV10's orbitals, without self-consistency. r²SCAN+rVV10's adsorption energies of water, with no vibrations, against 10 heats measured on oxides' powders: 39% off on average (our mark is 25%), and 10 are too large in size; the changes between them are 59% off (mark 50%), and 26 of 33 go the right way. This missed our marks. r²SCAN+rVV10's adsorption energies of water and ammonia, with no vibrations, against 6 from thermal desorption off single faces of TiO2 and MgO: 24% off on average (our mark is 25%), and 5 are too large in size; the changes between them are 40% off (mark 50%), and 6 of 6 go the right way. This met our marks. r²SCAN+rVV10's surface energies with water, against 7 measured on powders: 62% off on average (our mark is 25%), and 0 are too large in size; the changes between them are 92% off (mark 50%), and 13 of 17 go the right way. This missed our marks. A search with twice the effort, from another seed, found a lower form, by over 0.02 J/m², in 3 of 34 films with an ending or moved ions that keep their phase. The largest gain was 0.09 J/m², or 8% of their mean surface energy. The records give the forms so found, but a film with no such start may have missed as much."], "members": [{"member": "1 × (H2O taken up) on each face", "r²SCAN+rVV10": 0.536, "r²SCAN": 0.374, "PBEsol": 0.293, "LDA": 0.348, "one-shot HSE06": 0.316}, {"member": "2 × (H2O taken up) on each face", "note": "The bare film that its change counts from lies on another cut of the crystal, so that change includes rearranging the film from one cut to the other.", "r²SCAN+rVV10": -0.126, "r²SCAN": -0.206, "PBEsol": -0.336, "LDA": -0.518, "one-shot HSE06": -0.163}, {"member": "4 × (H2O taken up) on each face", "note": "The bare film that its change counts from lies on another cut of the crystal, so that change includes rearranging the film from one cut to the other. Some of its molecules are on no cation, and its levels depend on how those are turned, so they aren't compared.", "r²SCAN+rVV10": -0.815, "r²SCAN": -0.795, "PBEsol": -0.981, "LDA": -1.456, "one-shot HSE06": -0.647}, {"member": "5 × (H2O taken up) on each face", "note": "The bare film that its change counts from lies on another cut of the crystal, so that change includes rearranging the film from one cut to the other. Some of its molecules are on no cation, and its levels depend on how those are turned, so they aren't compared.", "r²SCAN+rVV10": -1.092, "r²SCAN": -1.03, "PBEsol": -1.237, "LDA": -1.83, "one-shot HSE06": -0.841}], "agreement": {"margin": 0.02, "all methods": {"on_each_member's_sign": {"agree": 4, "disagree": 0}, "on_each_pair's_order": {"agree": 6, "disagree": 0}}, "r²SCAN against r²SCAN+rVV10": {"on_each_member's_sign": {"agree": 4, "disagree": 0}, "on_each_pair's_order": {"agree": 6, "disagree": 0}, "mean_difference": -0.04, "mean_absolute_difference_as_percent_of_the_mean_size": 12.6, "mean_absolute_difference_in_changes_between_members_as_percent_of_their_mean_size": 13.9}, "PBEsol against r²SCAN+rVV10": {"on_each_member's_sign": {"agree": 4, "disagree": 0}, "on_each_pair's_order": {"agree": 6, "disagree": 0}, "mean_difference": -0.191, "mean_absolute_difference_as_percent_of_the_mean_size": 29.7, "mean_absolute_difference_in_changes_between_members_as_percent_of_their_mean_size": 6.1}, "LDA against r²SCAN+rVV10": {"on_each_member's_sign": {"agree": 4, "disagree": 0}, "on_each_pair's_order": {"agree": 6, "disagree": 0}, "mean_difference": -0.49, "mean_absolute_difference_as_percent_of_the_mean_size": 76.3, "mean_absolute_difference_in_changes_between_members_as_percent_of_their_mean_size": 34.1}, "one-shot HSE06 against r²SCAN+rVV10": {"on_each_member's_sign": {"agree": 4, "disagree": 0}, "on_each_pair's_order": {"agree": 6, "disagree": 0}, "mean_difference": 0.0405, "mean_absolute_difference_as_percent_of_the_mean_size": 26.3, "mean_absolute_difference_in_changes_between_members_as_percent_of_their_mean_size": 29.0}}}, {"quantity": "the film's energy over the compound's usual crystal, against free H2O at 0 K, in meV per cation", "methods_and_checks": ["Single points, in VASP unless another code is named, on r²SCAN+rVV10 structures that the learned potential PET-MAD searched, at 0 K with static nuclei. One-shot HSE06 is HSE06's energy and levels on r²SCAN+rVV10's orbitals, without self-consistency. r²SCAN+rVV10's adsorption energies of water, with no vibrations, against 10 heats measured on oxides' powders: 39% off on average (our mark is 25%), and 10 are too large in size; the changes between them are 59% off (mark 50%), and 26 of 33 go the right way. This missed our marks. r²SCAN+rVV10's adsorption energies of water and ammonia, with no vibrations, against 6 from thermal desorption off single faces of TiO2 and MgO: 24% off on average (our mark is 25%), and 5 are too large in size; the changes between them are 40% off (mark 50%), and 6 of 6 go the right way. This met our marks. r²SCAN+rVV10's surface energies with water, against 7 measured on powders: 62% off on average (our mark is 25%), and 0 are too large in size; the changes between them are 92% off (mark 50%), and 13 of 17 go the right way. This missed our marks. A search with twice the effort, from another seed, found a lower form, by over 0.02 J/m², in 3 of 34 films with an ending or moved ions that keep their phase. The largest gain was 0.09 J/m², or 8% of their mean surface energy. The records give the forms so found, but a film with no such start may have missed as much."], "members": [{"member": "1 × (H2O taken up) on each face", "r²SCAN+rVV10": 98.7, "r²SCAN": 68.7, "PBEsol": 54.0, "LDA": 64.0, "one-shot HSE06": 58.1}, {"member": "2 × (H2O taken up) on each face", "note": "The bare film that its change counts from lies on another cut of the crystal, so that change includes rearranging the film from one cut to the other.", "r²SCAN+rVV10": -23.1, "r²SCAN": -37.8, "PBEsol": -61.9, "LDA": -95.3, "one-shot HSE06": -29.9}, {"member": "4 × (H2O taken up) on each face", "note": "The bare film that its change counts from lies on another cut of the crystal, so that change includes rearranging the film from one cut to the other. Some of its molecules are on no cation, and its levels depend on how those are turned, so they aren't compared.", "r²SCAN+rVV10": -149.9, "r²SCAN": -146.2, "PBEsol": -180.5, "LDA": -267.8, "one-shot HSE06": -119.0}, {"member": "5 × (H2O taken up) on each face", "note": "The bare film that its change counts from lies on another cut of the crystal, so that change includes rearranging the film from one cut to the other. Some of its molecules are on no cation, and its levels depend on how those are turned, so they aren't compared.", "r²SCAN+rVV10": -200.8, "r²SCAN": -189.5, "PBEsol": -227.6, "LDA": -336.7, "one-shot HSE06": -154.7}], "agreement": {"margin": 3.0, "all methods": {"on_each_member's_sign": {"agree": 4, "disagree": 0}, "on_each_pair's_order": {"agree": 6, "disagree": 0}}, "r²SCAN against r²SCAN+rVV10": {"on_each_member's_sign": {"agree": 4, "disagree": 0}, "on_each_pair's_order": {"agree": 6, "disagree": 0}, "mean_difference": -7.42, "mean_absolute_difference_as_percent_of_the_mean_size": 12.6, "mean_absolute_difference_in_changes_between_members_as_percent_of_their_mean_size": 13.9}, "PBEsol against r²SCAN+rVV10": {"on_each_member's_sign": {"agree": 4, "disagree": 0}, "on_each_pair's_order": {"agree": 6, "disagree": 0}, "mean_difference": -35.2, "mean_absolute_difference_as_percent_of_the_mean_size": 29.8, "mean_absolute_difference_in_changes_between_members_as_percent_of_their_mean_size": 6.0}, "LDA against r²SCAN+rVV10": {"on_each_member's_sign": {"agree": 4, "disagree": 0}, "on_each_pair's_order": {"agree": 6, "disagree": 0}, "mean_difference": -90.2, "mean_absolute_difference_as_percent_of_the_mean_size": 76.3, "mean_absolute_difference_in_changes_between_members_as_percent_of_their_mean_size": 34.1}, "one-shot HSE06 against r²SCAN+rVV10": {"on_each_member's_sign": {"agree": 4, "disagree": 0}, "on_each_pair's_order": {"agree": 6, "disagree": 0}, "mean_difference": 7.4, "mean_absolute_difference_as_percent_of_the_mean_size": 26.3, "mean_absolute_difference_in_changes_between_members_as_percent_of_their_mean_size": 29.0}}}, {"quantity": "the energy of the change from the bare film, against free H2O at 0 K, in eV for each (H2O taken up)", "methods_and_checks": ["Single points, in VASP unless another code is named, on r²SCAN+rVV10 structures that the learned potential PET-MAD searched, at 0 K with static nuclei. One-shot HSE06 is HSE06's energy and levels on r²SCAN+rVV10's orbitals, without self-consistency. r²SCAN+rVV10's adsorption energies of water, with no vibrations, against 10 heats measured on oxides' powders: 39% off on average (our mark is 25%), and 10 are too large in size; the changes between them are 59% off (mark 50%), and 26 of 33 go the right way. This missed our marks. r²SCAN+rVV10's adsorption energies of water and ammonia, with no vibrations, against 6 from thermal desorption off single faces of TiO2 and MgO: 24% off on average (our mark is 25%), and 5 are too large in size; the changes between them are 40% off (mark 50%), and 6 of 6 go the right way. This met our marks. r²SCAN+rVV10's surface energies with water, against 7 measured on powders: 62% off on average (our mark is 25%), and 0 are too large in size; the changes between them are 92% off (mark 50%), and 13 of 17 go the right way. This missed our marks. A search with twice the effort, from another seed, found a lower form, by over 0.02 J/m², in 3 of 34 films with an ending or moved ions that keep their phase. The largest gain was 0.09 J/m², or 8% of their mean surface energy. The records give the forms so found, but a film with no such start may have missed as much."], "members": [{"member": "1 × (H2O taken up) on each face", "r²SCAN+rVV10": -0.777, "r²SCAN": -0.662, "PBEsol": -0.654, "LDA": -0.94, "one-shot HSE06": -0.49}, {"member": "2 × (H2O taken up) on each face", "note": "The bare film that its change counts from lies on another cut of the crystal, so that change includes rearranging the film from one cut to the other.", "r²SCAN+rVV10": -1.119, "r²SCAN": -0.97, "PBEsol": -1.022, "LDA": -1.426, "one-shot HSE06": -0.773}, {"member": "4 × (H2O taken up) on each face", "note": "The bare film that its change counts from lies on another cut of the crystal, so that change includes rearranging the film from one cut to the other. Some of its molecules are on no cation, and its levels depend on how those are turned, so they aren't compared.", "r²SCAN+rVV10": -0.94, "r²SCAN": -0.81, "PBEsol": -0.867, "LDA": -1.23, "one-shot HSE06": -0.654}, {"member": "5 × (H2O taken up) on each face", "note": "The bare film that its change counts from lies on another cut of the crystal, so that change includes rearranging the film from one cut to the other. Some of its molecules are on no cation, and its levels depend on how those are turned, so they aren't compared.", "r²SCAN+rVV10": -0.874, "r²SCAN": -0.752, "PBEsol": -0.806, "LDA": -1.15, "one-shot HSE06": -0.609}], "agreement": {"margin": 0.03, "all methods": {"on_each_member's_sign": {"agree": 4, "disagree": 0}, "on_each_pair's_order": {"agree": 6, "disagree": 0}}, "r²SCAN against r²SCAN+rVV10": {"on_each_member's_sign": {"agree": 4, "disagree": 0}, "on_each_pair's_order": {"agree": 6, "disagree": 0}, "mean_difference": 0.129, "mean_absolute_difference_as_percent_of_the_mean_size": 13.9, "mean_absolute_difference_in_changes_between_members_as_percent_of_their_mean_size": 10.1}, "PBEsol against r²SCAN+rVV10": {"on_each_member's_sign": {"agree": 4, "disagree": 0}, "on_each_pair's_order": {"agree": 6, "disagree": 0}, "mean_difference": 0.0902, "mean_absolute_difference_as_percent_of_the_mean_size": 9.7, "mean_absolute_difference_in_changes_between_members_as_percent_of_their_mean_size": 17.3}, "LDA against r²SCAN+rVV10": {"on_each_member's_sign": {"agree": 4, "disagree": 0}, "on_each_pair's_order": {"agree": 6, "disagree": 0}, "mean_difference": -0.259, "mean_absolute_difference_as_percent_of_the_mean_size": 27.9, "mean_absolute_difference_in_changes_between_members_as_percent_of_their_mean_size": 40.8}, "one-shot HSE06 against r²SCAN+rVV10": {"on_each_member's_sign": {"agree": 4, "disagree": 0}, "on_each_pair's_order": {"agree": 6, "disagree": 0}, "mean_difference": 0.296, "mean_absolute_difference_as_percent_of_the_mean_size": 31.9, "mean_absolute_difference_in_changes_between_members_as_percent_of_their_mean_size": 22.3}}}, {"quantity": "the mean surface energy of its two faces, against free HF at 0 K, in J/m²", "methods_and_checks": ["Single points, in VASP unless another code is named, on r²SCAN+rVV10 structures that the learned potential PET-MAD searched, at 0 K with static nuclei. One-shot HSE06 is HSE06's energy and levels on r²SCAN+rVV10's orbitals, without self-consistency. It hasn't been checked against measurements. A search with twice the effort, from another seed, found a lower form, by over 0.02 J/m², in 3 of 34 films with an ending or moved ions that keep their phase. The largest gain was 0.09 J/m², or 8% of their mean surface energy. The records give the forms so found, but a film with no such start may have missed as much."], "members": [{"member": "2 × (HF taken up) on each face", "note": "The bare film that its change counts from lies on another cut of the crystal, so that change includes rearranging the film from one cut to the other.", "r²SCAN+rVV10": -0.312, "r²SCAN": -0.428, "PBEsol": -0.464, "LDA": -0.593, "one-shot HSE06": -0.393}, {"member": "4 × (HF taken up) on each face", "note": "The bare film that its change counts from lies on another cut of the crystal, so that change includes rearranging the film from one cut to the other. Some of its molecules are on no cation, and its levels depend on how those are turned, so they aren't compared.", "r²SCAN+rVV10": -1.136, "r²SCAN": -1.188, "PBEsol": -1.065, "LDA": -1.405, "one-shot HSE06": -0.993}], "agreement": {"margin": 0.02, "all methods": {"on_each_member's_sign": {"agree": 2, "disagree": 0}, "on_each_pair's_order": {"agree": 1, "disagree": 0}}, "r²SCAN against r²SCAN+rVV10": {"on_each_member's_sign": {"agree": 2, "disagree": 0}, "on_each_pair's_order": {"agree": 1, "disagree": 0}, "mean_difference": -0.084, "mean_absolute_difference_as_percent_of_the_mean_size": 11.6, "mean_absolute_difference_in_changes_between_members_as_percent_of_their_mean_size": 7.8}, "PBEsol against r²SCAN+rVV10": {"on_each_member's_sign": {"agree": 2, "disagree": 0}, "on_each_pair's_order": {"agree": 1, "disagree": 0}, "mean_difference": -0.0405, "mean_absolute_difference_as_percent_of_the_mean_size": 15.4, "mean_absolute_difference_in_changes_between_members_as_percent_of_their_mean_size": 27.1}, "LDA against r²SCAN+rVV10": {"on_each_member's_sign": {"agree": 2, "disagree": 0}, "on_each_pair's_order": {"agree": 1, "disagree": 0}, "mean_difference": -0.275, "mean_absolute_difference_as_percent_of_the_mean_size": 38.0, "mean_absolute_difference_in_changes_between_members_as_percent_of_their_mean_size": 1.5}, "one-shot HSE06 against r²SCAN+rVV10": {"on_each_member's_sign": {"agree": 2, "disagree": 0}, "on_each_pair's_order": {"agree": 1, "disagree": 0}, "mean_difference": 0.031, "mean_absolute_difference_as_percent_of_the_mean_size": 15.5, "mean_absolute_difference_in_changes_between_members_as_percent_of_their_mean_size": 27.2}}}, {"quantity": "the film's energy over the compound's usual crystal, against free HF at 0 K, in meV per cation", "methods_and_checks": ["Single points, in VASP unless another code is named, on r²SCAN+rVV10 structures that the learned potential PET-MAD searched, at 0 K with static nuclei. One-shot HSE06 is HSE06's energy and levels on r²SCAN+rVV10's orbitals, without self-consistency. It hasn't been checked against measurements. A search with twice the effort, from another seed, found a lower form, by over 0.02 J/m², in 3 of 34 films with an ending or moved ions that keep their phase. The largest gain was 0.09 J/m², or 8% of their mean surface energy. The records give the forms so found, but a film with no such start may have missed as much."], "members": [{"member": "2 × (HF taken up) on each face", "note": "The bare film that its change counts from lies on another cut of the crystal, so that change includes rearranging the film from one cut to the other.", "r²SCAN+rVV10": -57.4, "r²SCAN": -78.7, "PBEsol": -85.3, "LDA": -109.1, "one-shot HSE06": -72.3}, {"member": "4 × (HF taken up) on each face", "note": "The bare film that its change counts from lies on another cut of the crystal, so that change includes rearranging the film from one cut to the other. Some of its molecules are on no cation, and its levels depend on how those are turned, so they aren't compared.", "r²SCAN+rVV10": -209.0, "r²SCAN": -218.6, "PBEsol": -195.9, "LDA": -258.4, "one-shot HSE06": -182.7}], "agreement": {"margin": 3.0, "all methods": {"on_each_member's_sign": {"agree": 2, "disagree": 0}, "on_each_pair's_order": {"agree": 1, "disagree": 0}}, "r²SCAN against r²SCAN+rVV10": {"on_each_member's_sign": {"agree": 2, "disagree": 0}, "on_each_pair's_order": {"agree": 1, "disagree": 0}, "mean_difference": -15.4, "mean_absolute_difference_as_percent_of_the_mean_size": 11.6, "mean_absolute_difference_in_changes_between_members_as_percent_of_their_mean_size": 7.7}, "PBEsol against r²SCAN+rVV10": {"on_each_member's_sign": {"agree": 2, "disagree": 0}, "on_each_pair's_order": {"agree": 1, "disagree": 0}, "mean_difference": -7.4, "mean_absolute_difference_as_percent_of_the_mean_size": 15.4, "mean_absolute_difference_in_changes_between_members_as_percent_of_their_mean_size": 27.0}, "LDA against r²SCAN+rVV10": {"on_each_member's_sign": {"agree": 2, "disagree": 0}, "on_each_pair's_order": {"agree": 1, "disagree": 0}, "mean_difference": -50.5, "mean_absolute_difference_as_percent_of_the_mean_size": 38.0, "mean_absolute_difference_in_changes_between_members_as_percent_of_their_mean_size": 1.5}, "one-shot HSE06 against r²SCAN+rVV10": {"on_each_member's_sign": {"agree": 2, "disagree": 0}, "on_each_pair's_order": {"agree": 1, "disagree": 0}, "mean_difference": 5.7, "mean_absolute_difference_as_percent_of_the_mean_size": 15.5, "mean_absolute_difference_in_changes_between_members_as_percent_of_their_mean_size": 27.2}}}, {"quantity": "the energy of the change from the bare film, against free HF at 0 K, in eV for each (HF taken up)", "methods_and_checks": ["Single points, in VASP unless another code is named, on r²SCAN+rVV10 structures that the learned potential PET-MAD searched, at 0 K with static nuclei. One-shot HSE06 is HSE06's energy and levels on r²SCAN+rVV10's orbitals, without self-consistency. It hasn't been checked against measurements. A search with twice the effort, from another seed, found a lower form, by over 0.02 J/m², in 3 of 34 films with an ending or moved ions that keep their phase. The largest gain was 0.09 J/m², or 8% of their mean surface energy. The records give the forms so found, but a film with no such start may have missed as much."], "members": [{"member": "2 × (HF taken up) on each face", "note": "The bare film that its change counts from lies on another cut of the crystal, so that change includes rearranging the film from one cut to the other.", "r²SCAN+rVV10": -1.325, "r²SCAN": -1.215, "PBEsol": -1.163, "LDA": -1.509, "one-shot HSE06": -1.027}, {"member": "4 × (HF taken up) on each face", "note": "The bare film that its change counts from lies on another cut of the crystal, so that change includes rearranging the film from one cut to the other. Some of its molecules are on no cation, and its levels depend on how those are turned, so they aren't compared.", "r²SCAN+rVV10": -1.117, "r²SCAN": -1.027, "PBEsol": -0.913, "LDA": -1.202, "one-shot HSE06": -0.845}], "agreement": {"margin": 0.03, "all methods": {"on_each_member's_sign": {"agree": 2, "disagree": 0}, "on_each_pair's_order": {"agree": 1, "disagree": 0}}, "r²SCAN against r²SCAN+rVV10": {"on_each_member's_sign": {"agree": 2, "disagree": 0}, "on_each_pair's_order": {"agree": 1, "disagree": 0}, "mean_difference": 0.1, "mean_absolute_difference_as_percent_of_the_mean_size": 8.2, "mean_absolute_difference_in_changes_between_members_as_percent_of_their_mean_size": 9.6}, "PBEsol against r²SCAN+rVV10": {"on_each_member's_sign": {"agree": 2, "disagree": 0}, "on_each_pair's_order": {"agree": 1, "disagree": 0}, "mean_difference": 0.183, "mean_absolute_difference_as_percent_of_the_mean_size": 15.0, "mean_absolute_difference_in_changes_between_members_as_percent_of_their_mean_size": 20.2}, "LDA against r²SCAN+rVV10": {"on_each_member's_sign": {"agree": 2, "disagree": 0}, "on_each_pair's_order": {"agree": 1, "disagree": 0}, "mean_difference": -0.134, "mean_absolute_difference_as_percent_of_the_mean_size": 11.0, "mean_absolute_difference_in_changes_between_members_as_percent_of_their_mean_size": 47.6}, "one-shot HSE06 against r²SCAN+rVV10": {"on_each_member's_sign": {"agree": 2, "disagree": 0}, "on_each_pair's_order": {"agree": 1, "disagree": 0}, "mean_difference": 0.285, "mean_absolute_difference_as_percent_of_the_mean_size": 23.3, "mean_absolute_difference_in_changes_between_members_as_percent_of_their_mean_size": 12.5}}}, {"quantity": "the mean surface energy of its two faces, against free NH3 at 0 K, in J/m²", "methods_and_checks": ["Single points, in VASP unless another code is named, on r²SCAN+rVV10 structures that the learned potential PET-MAD searched, at 0 K with static nuclei. One-shot HSE06 is HSE06's energy and levels on r²SCAN+rVV10's orbitals, without self-consistency. r²SCAN+rVV10's adsorption energies of water, with no vibrations, against 10 heats measured on oxides' powders: 39% off on average (our mark is 25%), and 10 are too large in size; the changes between them are 59% off (mark 50%), and 26 of 33 go the right way. This missed our marks. r²SCAN+rVV10's adsorption energies of water and ammonia, with no vibrations, against 6 from thermal desorption off single faces of TiO2 and MgO: 24% off on average (our mark is 25%), and 5 are too large in size; the changes between them are 40% off (mark 50%), and 6 of 6 go the right way. This met our marks. r²SCAN+rVV10's surface energies with water, against 7 measured on powders: 62% off on average (our mark is 25%), and 0 are too large in size; the changes between them are 92% off (mark 50%), and 13 of 17 go the right way. This missed our marks. A search with twice the effort, from another seed, found a lower form, by over 0.02 J/m², in 3 of 34 films with an ending or moved ions that keep their phase. The largest gain was 0.09 J/m², or 8% of their mean surface energy. The records give the forms so found, but a film with no such start may have missed as much."], "members": [{"member": "1 × (NH3 taken up) on each face", "r²SCAN+rVV10": 0.452, "r²SCAN": 0.299, "PBEsol": 0.224, "LDA": 0.279, "one-shot HSE06": 0.233}, {"member": "2 × (NH3 taken up) on each face", "note": "The bare film that its change counts from lies on another cut of the crystal, so that change includes rearranging the film from one cut to the other.", "r²SCAN+rVV10": -0.011, "r²SCAN": -0.057, "PBEsol": -0.198, "LDA": -0.392, "one-shot HSE06": -0.036}], "agreement": {"margin": 0.02, "all methods": {"on_each_member's_sign": {"agree": 1, "disagree": 0, "too_close_to_tell": 1}, "on_each_pair's_order": {"agree": 1, "disagree": 0}}, "r²SCAN against r²SCAN+rVV10": {"on_each_member's_sign": {"agree": 1, "disagree": 0, "too_close_to_tell": 1}, "on_each_pair's_order": {"agree": 1, "disagree": 0}, "mean_difference": -0.0995, "mean_absolute_difference_as_percent_of_the_mean_size": 43.0, "mean_absolute_difference_in_changes_between_members_as_percent_of_their_mean_size": 23.1}, "PBEsol against r²SCAN+rVV10": {"on_each_member's_sign": {"agree": 1, "disagree": 0, "too_close_to_tell": 1}, "on_each_pair's_order": {"agree": 1, "disagree": 0}, "mean_difference": -0.208, "mean_absolute_difference_as_percent_of_the_mean_size": 89.6, "mean_absolute_difference_in_changes_between_members_as_percent_of_their_mean_size": 8.9}, "LDA against r²SCAN+rVV10": {"on_each_member's_sign": {"agree": 1, "disagree": 0, "too_close_to_tell": 1}, "on_each_pair's_order": {"agree": 1, "disagree": 0}, "mean_difference": -0.277, "mean_absolute_difference_as_percent_of_the_mean_size": 119.7, "mean_absolute_difference_in_changes_between_members_as_percent_of_their_mean_size": 44.9}, "one-shot HSE06 against r²SCAN+rVV10": {"on_each_member's_sign": {"agree": 1, "disagree": 0, "too_close_to_tell": 1}, "on_each_pair's_order": {"agree": 1, "disagree": 0}, "mean_difference": -0.122, "mean_absolute_difference_as_percent_of_the_mean_size": 52.7, "mean_absolute_difference_in_changes_between_members_as_percent_of_their_mean_size": 41.9}}}, {"quantity": "the film's energy over the compound's usual crystal, against free NH3 at 0 K, in meV per cation", "methods_and_checks": ["Single points, in VASP unless another code is named, on r²SCAN+rVV10 structures that the learned potential PET-MAD searched, at 0 K with static nuclei. One-shot HSE06 is HSE06's energy and levels on r²SCAN+rVV10's orbitals, without self-consistency. r²SCAN+rVV10's adsorption energies of water, with no vibrations, against 10 heats measured on oxides' powders: 39% off on average (our mark is 25%), and 10 are too large in size; the changes between them are 59% off (mark 50%), and 26 of 33 go the right way. This missed our marks. r²SCAN+rVV10's adsorption energies of water and ammonia, with no vibrations, against 6 from thermal desorption off single faces of TiO2 and MgO: 24% off on average (our mark is 25%), and 5 are too large in size; the changes between them are 40% off (mark 50%), and 6 of 6 go the right way. This met our marks. r²SCAN+rVV10's surface energies with water, against 7 measured on powders: 62% off on average (our mark is 25%), and 0 are too large in size; the changes between them are 92% off (mark 50%), and 13 of 17 go the right way. This missed our marks. A search with twice the effort, from another seed, found a lower form, by over 0.02 J/m², in 3 of 34 films with an ending or moved ions that keep their phase. The largest gain was 0.09 J/m², or 8% of their mean surface energy. The records give the forms so found, but a film with no such start may have missed as much."], "members": [{"member": "1 × (NH3 taken up) on each face", "r²SCAN+rVV10": 83.1, "r²SCAN": 54.9, "PBEsol": 41.2, "LDA": 51.3, "one-shot HSE06": 42.9}, {"member": "2 × (NH3 taken up) on each face", "note": "The bare film that its change counts from lies on another cut of the crystal, so that change includes rearranging the film from one cut to the other.", "r²SCAN+rVV10": -2.1, "r²SCAN": -10.5, "PBEsol": -36.5, "LDA": -72.1, "one-shot HSE06": -6.6}], "agreement": {"margin": 3.0, "all methods": {"on_each_member's_sign": {"agree": 1, "disagree": 0, "too_close_to_tell": 1}, "on_each_pair's_order": {"agree": 1, "disagree": 0}}, "r²SCAN against r²SCAN+rVV10": {"on_each_member's_sign": {"agree": 1, "disagree": 0, "too_close_to_tell": 1}, "on_each_pair's_order": {"agree": 1, "disagree": 0}, "mean_difference": -18.3, "mean_absolute_difference_as_percent_of_the_mean_size": 43.0, "mean_absolute_difference_in_changes_between_members_as_percent_of_their_mean_size": 23.2}, "PBEsol against r²SCAN+rVV10": {"on_each_member's_sign": {"agree": 1, "disagree": 0, "too_close_to_tell": 1}, "on_each_pair's_order": {"agree": 1, "disagree": 0}, "mean_difference": -38.1, "mean_absolute_difference_as_percent_of_the_mean_size": 89.6, "mean_absolute_difference_in_changes_between_members_as_percent_of_their_mean_size": 8.8}, "LDA against r²SCAN+rVV10": {"on_each_member's_sign": {"agree": 1, "disagree": 0, "too_close_to_tell": 1}, "on_each_pair's_order": {"agree": 1, "disagree": 0}, "mean_difference": -50.9, "mean_absolute_difference_as_percent_of_the_mean_size": 119.5, "mean_absolute_difference_in_changes_between_members_as_percent_of_their_mean_size": 44.8}, "one-shot HSE06 against r²SCAN+rVV10": {"on_each_member's_sign": {"agree": 1, "disagree": 0, "too_close_to_tell": 1}, "on_each_pair's_order": {"agree": 1, "disagree": 0}, "mean_difference": -22.3, "mean_absolute_difference_as_percent_of_the_mean_size": 52.5, "mean_absolute_difference_in_changes_between_members_as_percent_of_their_mean_size": 41.9}}}, {"quantity": "the energy of the change from the bare film, against free NH3 at 0 K, in eV for each (NH3 taken up)", "methods_and_checks": ["Single points, in VASP unless another code is named, on r²SCAN+rVV10 structures that the learned potential PET-MAD searched, at 0 K with static nuclei. One-shot HSE06 is HSE06's energy and levels on r²SCAN+rVV10's orbitals, without self-consistency. r²SCAN+rVV10's adsorption energies of water, with no vibrations, against 10 heats measured on oxides' powders: 39% off on average (our mark is 25%), and 10 are too large in size; the changes between them are 59% off (mark 50%), and 26 of 33 go the right way. This missed our marks. r²SCAN+rVV10's adsorption energies of water and ammonia, with no vibrations, against 6 from thermal desorption off single faces of TiO2 and MgO: 24% off on average (our mark is 25%), and 5 are too large in size; the changes between them are 40% off (mark 50%), and 6 of 6 go the right way. This met our marks. r²SCAN+rVV10's surface energies with water, against 7 measured on powders: 62% off on average (our mark is 25%), and 0 are too large in size; the changes between them are 92% off (mark 50%), and 13 of 17 go the right way. This missed our marks. A search with twice the effort, from another seed, found a lower form, by over 0.02 J/m², in 3 of 34 films with an ending or moved ions that keep their phase. The largest gain was 0.09 J/m², or 8% of their mean surface energy. The records give the forms so found, but a film with no such start may have missed as much."], "members": [{"member": "1 × (NH3 taken up) on each face", "r²SCAN+rVV10": -0.964, "r²SCAN": -0.827, "PBEsol": -0.807, "LDA": -1.093, "one-shot HSE06": -0.673}, {"member": "2 × (NH3 taken up) on each face", "note": "The bare film that its change counts from lies on another cut of the crystal, so that change includes rearranging the film from one cut to the other.", "r²SCAN+rVV10": -0.993, "r²SCAN": -0.806, "PBEsol": -0.87, "LDA": -1.287, "one-shot HSE06": -0.633}], "agreement": {"margin": 0.03, "all methods": {"on_each_member's_sign": {"agree": 2, "disagree": 0}, "on_each_pair's_order": {"agree": 0, "disagree": 1}}, "r²SCAN against r²SCAN+rVV10": {"on_each_member's_sign": {"agree": 2, "disagree": 0}, "on_each_pair's_order": {"agree": 0, "disagree": 0, "too_close_to_tell": 1}, "mean_difference": 0.162, "mean_absolute_difference_as_percent_of_the_mean_size": 16.6, "mean_absolute_difference_in_changes_between_members_as_percent_of_their_mean_size": null}, "PBEsol against r²SCAN+rVV10": {"on_each_member's_sign": {"agree": 2, "disagree": 0}, "on_each_pair's_order": {"agree": 0, "disagree": 0, "too_close_to_tell": 1}, "mean_difference": 0.14, "mean_absolute_difference_as_percent_of_the_mean_size": 14.3, "mean_absolute_difference_in_changes_between_members_as_percent_of_their_mean_size": null}, "LDA against r²SCAN+rVV10": {"on_each_member's_sign": {"agree": 2, "disagree": 0}, "on_each_pair's_order": {"agree": 0, "disagree": 0, "too_close_to_tell": 1}, "mean_difference": -0.211, "mean_absolute_difference_as_percent_of_the_mean_size": 21.6, "mean_absolute_difference_in_changes_between_members_as_percent_of_their_mean_size": null}, "one-shot HSE06 against r²SCAN+rVV10": {"on_each_member's_sign": {"agree": 2, "disagree": 0}, "on_each_pair's_order": {"agree": 0, "disagree": 0, "too_close_to_tell": 1}, "mean_difference": 0.325, "mean_absolute_difference_as_percent_of_the_mean_size": 33.3, "mean_absolute_difference_in_changes_between_members_as_percent_of_their_mean_size": null}}}, {"quantity": "the mean surface energy of its two faces, against free HF and H2O at 0 K, in J/m²", "methods_and_checks": ["Single points, in VASP unless another code is named, on r²SCAN+rVV10 structures that the learned potential PET-MAD searched, at 0 K with static nuclei. One-shot HSE06 is HSE06's energy and levels on r²SCAN+rVV10's orbitals, without self-consistency. It hasn't been checked against measurements. A search with twice the effort, from another seed, found a lower form, by over 0.02 J/m², in 3 of 34 films with an ending or moved ions that keep their phase. The largest gain was 0.09 J/m², or 8% of their mean surface energy. The records give the forms so found, but a film with no such start may have missed as much."], "members": [{"member": "1 × (O replaced by 2 F) on each face", "r²SCAN+rVV10": 0.634, "r²SCAN": 0.437, "PBEsol": 0.43, "LDA": 0.517, "one-shot HSE06": 0.352}, {"member": "2 × (O replaced by 2 F) on each face", "note": "The bare film that its change counts from lies on another cut of the crystal, so that change includes rearranging the film from one cut to the other.", "r²SCAN+rVV10": -0.026, "r²SCAN": -0.199, "PBEsol": -0.074, "LDA": -0.079, "one-shot HSE06": -0.153}], "agreement": {"margin": 0.02, "all methods": {"on_each_member's_sign": {"agree": 2, "disagree": 0}, "on_each_pair's_order": {"agree": 1, "disagree": 0}}, "r²SCAN against r²SCAN+rVV10": {"on_each_member's_sign": {"agree": 2, "disagree": 0}, "on_each_pair's_order": {"agree": 1, "disagree": 0}, "mean_difference": -0.185, "mean_absolute_difference_as_percent_of_the_mean_size": 56.1, "mean_absolute_difference_in_changes_between_members_as_percent_of_their_mean_size": 3.6}, "PBEsol against r²SCAN+rVV10": {"on_each_member's_sign": {"agree": 2, "disagree": 0}, "on_each_pair's_order": {"agree": 1, "disagree": 0}, "mean_difference": -0.126, "mean_absolute_difference_as_percent_of_the_mean_size": 38.2, "mean_absolute_difference_in_changes_between_members_as_percent_of_their_mean_size": 23.6}, "LDA against r²SCAN+rVV10": {"on_each_member's_sign": {"agree": 2, "disagree": 0}, "on_each_pair's_order": {"agree": 1, "disagree": 0}, "mean_difference": -0.085, "mean_absolute_difference_as_percent_of_the_mean_size": 25.8, "mean_absolute_difference_in_changes_between_members_as_percent_of_their_mean_size": 9.7}, "one-shot HSE06 against r²SCAN+rVV10": {"on_each_member's_sign": {"agree": 2, "disagree": 0}, "on_each_pair's_order": {"agree": 1, "disagree": 0}, "mean_difference": -0.205, "mean_absolute_difference_as_percent_of_the_mean_size": 62.0, "mean_absolute_difference_in_changes_between_members_as_percent_of_their_mean_size": 23.5}}}, {"quantity": "the film's energy over the compound's usual crystal, against free HF and H2O at 0 K, in meV per cation", "methods_and_checks": ["Single points, in VASP unless another code is named, on r²SCAN+rVV10 structures that the learned potential PET-MAD searched, at 0 K with static nuclei. One-shot HSE06 is HSE06's energy and levels on r²SCAN+rVV10's orbitals, without self-consistency. It hasn't been checked against measurements. A search with twice the effort, from another seed, found a lower form, by over 0.02 J/m², in 3 of 34 films with an ending or moved ions that keep their phase. The largest gain was 0.09 J/m², or 8% of their mean surface energy. The records give the forms so found, but a film with no such start may have missed as much."], "members": [{"member": "1 × (O replaced by 2 F) on each face", "r²SCAN+rVV10": 116.6, "r²SCAN": 80.3, "PBEsol": 79.1, "LDA": 95.1, "one-shot HSE06": 64.7}, {"member": "2 × (O replaced by 2 F) on each face", "note": "The bare film that its change counts from lies on another cut of the crystal, so that change includes rearranging the film from one cut to the other.", "r²SCAN+rVV10": -4.7, "r²SCAN": -36.6, "PBEsol": -13.6, "LDA": -14.5, "one-shot HSE06": -28.2}], "agreement": {"margin": 3.0, "all methods": {"on_each_member's_sign": {"agree": 2, "disagree": 0}, "on_each_pair's_order": {"agree": 1, "disagree": 0}}, "r²SCAN against r²SCAN+rVV10": {"on_each_member's_sign": {"agree": 2, "disagree": 0}, "on_each_pair's_order": {"agree": 1, "disagree": 0}, "mean_difference": -34.1, "mean_absolute_difference_as_percent_of_the_mean_size": 56.2, "mean_absolute_difference_in_changes_between_members_as_percent_of_their_mean_size": 3.6}, "PBEsol against r²SCAN+rVV10": {"on_each_member's_sign": {"agree": 2, "disagree": 0}, "on_each_pair's_order": {"agree": 1, "disagree": 0}, "mean_difference": -23.2, "mean_absolute_difference_as_percent_of_the_mean_size": 38.3, "mean_absolute_difference_in_changes_between_members_as_percent_of_their_mean_size": 23.6}, "LDA against r²SCAN+rVV10": {"on_each_member's_sign": {"agree": 2, "disagree": 0}, "on_each_pair's_order": {"agree": 1, "disagree": 0}, "mean_difference": -15.7, "mean_absolute_difference_as_percent_of_the_mean_size": 25.8, "mean_absolute_difference_in_changes_between_members_as_percent_of_their_mean_size": 9.6}, "one-shot HSE06 against r²SCAN+rVV10": {"on_each_member's_sign": {"agree": 2, "disagree": 0}, "on_each_pair's_order": {"agree": 1, "disagree": 0}, "mean_difference": -37.7, "mean_absolute_difference_as_percent_of_the_mean_size": 62.2, "mean_absolute_difference_in_changes_between_members_as_percent_of_their_mean_size": 23.4}}}, {"quantity": "the energy of the change from the bare film, against free HF and H2O at 0 K, in eV for each (O replaced by 2 F)", "methods_and_checks": ["Single points, in VASP unless another code is named, on r²SCAN+rVV10 structures that the learned potential PET-MAD searched, at 0 K with static nuclei. One-shot HSE06 is HSE06's energy and levels on r²SCAN+rVV10's orbitals, without self-consistency. It hasn't been checked against measurements. A search with twice the effort, from another seed, found a lower form, by over 0.02 J/m², in 3 of 34 films with an ending or moved ions that keep their phase. The largest gain was 0.09 J/m², or 8% of their mean surface energy. The records give the forms so found, but a film with no such start may have missed as much."], "members": [{"member": "1 × (O replaced by 2 F) on each face", "r²SCAN+rVV10": -0.562, "r²SCAN": -0.523, "PBEsol": -0.352, "LDA": -0.567, "one-shot HSE06": -0.411}, {"member": "2 × (O replaced by 2 F) on each face", "note": "The bare film that its change counts from lies on another cut of the crystal, so that change includes rearranging the film from one cut to the other.", "r²SCAN+rVV10": -1.009, "r²SCAN": -0.963, "PBEsol": -0.733, "LDA": -0.941, "one-shot HSE06": -0.763}], "agreement": {"margin": 0.03, "all methods": {"on_each_member's_sign": {"agree": 2, "disagree": 0}, "on_each_pair's_order": {"agree": 1, "disagree": 0}}, "r²SCAN against r²SCAN+rVV10": {"on_each_member's_sign": {"agree": 2, "disagree": 0}, "on_each_pair's_order": {"agree": 1, "disagree": 0}, "mean_difference": 0.0425, "mean_absolute_difference_as_percent_of_the_mean_size": 5.4, "mean_absolute_difference_in_changes_between_members_as_percent_of_their_mean_size": 1.6}, "PBEsol against r²SCAN+rVV10": {"on_each_member's_sign": {"agree": 2, "disagree": 0}, "on_each_pair's_order": {"agree": 1, "disagree": 0}, "mean_difference": 0.243, "mean_absolute_difference_as_percent_of_the_mean_size": 30.9, "mean_absolute_difference_in_changes_between_members_as_percent_of_their_mean_size": 14.8}, "LDA against r²SCAN+rVV10": {"on_each_member's_sign": {"agree": 2, "disagree": 0}, "on_each_pair's_order": {"agree": 1, "disagree": 0}, "mean_difference": 0.0315, "mean_absolute_difference_as_percent_of_the_mean_size": 4.6, "mean_absolute_difference_in_changes_between_members_as_percent_of_their_mean_size": 16.3}, "one-shot HSE06 against r²SCAN+rVV10": {"on_each_member's_sign": {"agree": 2, "disagree": 0}, "on_each_pair's_order": {"agree": 1, "disagree": 0}, "mean_difference": 0.198, "mean_absolute_difference_as_percent_of_the_mean_size": 25.3, "mean_absolute_difference_in_changes_between_members_as_percent_of_their_mean_size": 21.3}}}, {"quantity": "the mean surface energy of its two faces, against free NH3 and H2O at 0 K, in J/m²", "methods_and_checks": ["Single points, in VASP unless another code is named, on r²SCAN+rVV10 structures that the learned potential PET-MAD searched, at 0 K with static nuclei. One-shot HSE06 is HSE06's energy and levels on r²SCAN+rVV10's orbitals, without self-consistency. It hasn't been checked against measurements. A search with twice the effort, from another seed, found a lower form, by over 0.02 J/m², in 3 of 34 films with an ending or moved ions that keep their phase. The largest gain was 0.09 J/m², or 8% of their mean surface energy. The records give the forms so found, but a film with no such start may have missed as much."], "members": [{"member": "2 × (O replaced by NH) on each face", "r²SCAN+rVV10": 1.253, "r²SCAN": 1.064, "PBEsol": 0.853, "LDA": 1.019, "one-shot HSE06": 0.863}, {"member": "1 × (3 O replaced by 2 N) on each face", "r²SCAN+rVV10": 3.036, "r²SCAN": 2.764, "PBEsol": 2.402, "LDA": 2.766, "one-shot HSE06": 2.42}], "agreement": {"margin": 0.02, "all methods": {"on_each_member's_sign": {"agree": 2, "disagree": 0}, "on_each_pair's_order": {"agree": 1, "disagree": 0}}, "r²SCAN against r²SCAN+rVV10": {"on_each_member's_sign": {"agree": 2, "disagree": 0}, "on_each_pair's_order": {"agree": 1, "disagree": 0}, "mean_difference": -0.231, "mean_absolute_difference_as_percent_of_the_mean_size": 10.7, "mean_absolute_difference_in_changes_between_members_as_percent_of_their_mean_size": 4.7}, "PBEsol against r²SCAN+rVV10": {"on_each_member's_sign": {"agree": 2, "disagree": 0}, "on_each_pair's_order": {"agree": 1, "disagree": 0}, "mean_difference": -0.517, "mean_absolute_difference_as_percent_of_the_mean_size": 24.1, "mean_absolute_difference_in_changes_between_members_as_percent_of_their_mean_size": 13.1}, "LDA against r²SCAN+rVV10": {"on_each_member's_sign": {"agree": 2, "disagree": 0}, "on_each_pair's_order": {"agree": 1, "disagree": 0}, "mean_difference": -0.252, "mean_absolute_difference_as_percent_of_the_mean_size": 11.8, "mean_absolute_difference_in_changes_between_members_as_percent_of_their_mean_size": 2.0}, "one-shot HSE06 against r²SCAN+rVV10": {"on_each_member's_sign": {"agree": 2, "disagree": 0}, "on_each_pair's_order": {"agree": 1, "disagree": 0}, "mean_difference": -0.503, "mean_absolute_difference_as_percent_of_the_mean_size": 23.5, "mean_absolute_difference_in_changes_between_members_as_percent_of_their_mean_size": 12.7}}}, {"quantity": "the film's energy over the compound's usual crystal, against free NH3 and H2O at 0 K, in meV per cation", "methods_and_checks": ["Single points, in VASP unless another code is named, on r²SCAN+rVV10 structures that the learned potential PET-MAD searched, at 0 K with static nuclei. One-shot HSE06 is HSE06's energy and levels on r²SCAN+rVV10's orbitals, without self-consistency. It hasn't been checked against measurements. A search with twice the effort, from another seed, found a lower form, by over 0.02 J/m², in 3 of 34 films with an ending or moved ions that keep their phase. The largest gain was 0.09 J/m², or 8% of their mean surface energy. The records give the forms so found, but a film with no such start may have missed as much."], "members": [{"member": "2 × (O replaced by NH) on each face", "r²SCAN+rVV10": 230.5, "r²SCAN": 195.8, "PBEsol": 156.9, "LDA": 187.4, "one-shot HSE06": 158.8}, {"member": "1 × (3 O replaced by 2 N) on each face", "r²SCAN+rVV10": 558.5, "r²SCAN": 508.5, "PBEsol": 441.9, "LDA": 508.8, "one-shot HSE06": 445.2}], "agreement": {"margin": 3.0, "all methods": {"on_each_member's_sign": {"agree": 2, "disagree": 0}, "on_each_pair's_order": {"agree": 1, "disagree": 0}}, "r²SCAN against r²SCAN+rVV10": {"on_each_member's_sign": {"agree": 2, "disagree": 0}, "on_each_pair's_order": {"agree": 1, "disagree": 0}, "mean_difference": -42.3, "mean_absolute_difference_as_percent_of_the_mean_size": 10.7, "mean_absolute_difference_in_changes_between_members_as_percent_of_their_mean_size": 4.7}, "PBEsol against r²SCAN+rVV10": {"on_each_member's_sign": {"agree": 2, "disagree": 0}, "on_each_pair's_order": {"agree": 1, "disagree": 0}, "mean_difference": -95.1, "mean_absolute_difference_as_percent_of_the_mean_size": 24.1, "mean_absolute_difference_in_changes_between_members_as_percent_of_their_mean_size": 13.1}, "LDA against r²SCAN+rVV10": {"on_each_member's_sign": {"agree": 2, "disagree": 0}, "on_each_pair's_order": {"agree": 1, "disagree": 0}, "mean_difference": -46.4, "mean_absolute_difference_as_percent_of_the_mean_size": 11.8, "mean_absolute_difference_in_changes_between_members_as_percent_of_their_mean_size": 2.0}, "one-shot HSE06 against r²SCAN+rVV10": {"on_each_member's_sign": {"agree": 2, "disagree": 0}, "on_each_pair's_order": {"agree": 1, "disagree": 0}, "mean_difference": -92.5, "mean_absolute_difference_as_percent_of_the_mean_size": 23.4, "mean_absolute_difference_in_changes_between_members_as_percent_of_their_mean_size": 12.7}}}]}